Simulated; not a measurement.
{"formula": "Tl2MgF4", "space_group": "I4/mmm", "property": "refractive index and optical absorption", "method": {"name": "r²SCAN by independent particles, moved to HSE06's gap, without excitons, local fields, phonons or spin–orbit coupling", "program": "dft", "known_error": "In our tests on 54 crystals with direct gaps over 1.2 eV, it missed the refractive index measured below the gap by 3% on average, while Abbe numbers were about a quarter too high, and absorption near the edge was often only half the measured."}, "notes": ["If p, d or f levels of Tl form a band edge, spin–orbit coupling mixes them, which can shrink the spread between polarisations.", "The onsets share the error of HSE06's gap. In our tests on ten halides of Tl or Pb, HSE06 without spin–orbit coupling missed the measured gap by 0.3 eV on average, either way.", "In our tests on five halides of Tl or Pb, HSE06's gap with the coupling was 0.4 to 1.0 eV narrower than the measured one.", "Coordinates of k are in the reciprocal axes of the conventional cell.", "The remaining notes are on the crystal's structure and ground state.", "Without spin–orbit coupling, the gap in r²SCAN of a halide of Tl or Pb is typically about 10% too narrow.", "With spin–orbit coupling a gap in r²SCAN is usually too narrow, so it needn't be nearer the real one than the gap without."], "caution": "Some of these results are doubtful; see the notes after them.", "structure": {"cell": {"a": 4.001, "c": 14.271}, "sites": [["Tl", "4e", 0, 0, 0.3493], ["Mg", "2a", 0, 0, 0], ["F", "4c", 0, 0.5, 0], ["F", "4e", 0, 0, 0.1385]], "relaxed_in": "r²SCAN", "starting_structure": "a calculated one, made by putting other elements into a structure from the Materials Project or the Crystallography Open Database and relaxing it with the learned potential PET-OMat"}, "values": {"refractive_index_at_long_wavelengths": 1.85, "electronic_permittivity": 3.41, "refractive_index_at_589_nm": 1.89, "refractive_index_at_589_nm_by_polarisation": {"across c": 1.91, "along c": 1.87}, "birefringence_at_long_wavelengths": 0.031, "birefringence_at_589_nm": 0.037, "abbe_number": 25, "onset_of_direct_absorption_at_1_per_μm_eV": 4.7, "onset_above_band_gap_eV": 0.0, "onset_of_direct_absorption_at_10_per_μm_eV": 4.84, "direct_absorption_at_589_nm_per_μm": 0, "efficiency_of_an_ideal_solar_cell_0.5_μm_thick_by_direct_absorption_percent": 0.0}, "ground_state": {"method": "r²SCAN", "program": "dft", "energy_above_hull_meV_per_atom": 0, "magnetic_order": "none"}, "notes_on_the_results": {"notes": ["Every transition is moved up by 0.66 eV, which makes the least direct gap 4.70 eV, as in HSE06. That is also its band gap.", "The transition across r²SCAN's least direct gap, at a point near k = (0.45, 0, 0.99), is allowed: its Kane energy 2|p|²/m is 3.53 eV, as a mean over polarisations (5.3 across c and 0.00 along c).", "Some polarisation reaches 1 per μm at 4.70 eV, and at 4.85 eV all of them do, a spread of 0.15 eV. By axis, it is first reached at 4.70 eV across c and 4.85 eV along c.", "Up to 12 eV, the mean ε₂, smoothed by 0.1 eV, has peaks of 5.1 at 6.1 eV and 4.8 at 8.8 eV.", "Spin–orbit coupling, which is left out, narrows the least direct gap by 0.21 eV, and may move the onsets by as much."]}, "run_times": {"this_property": ["HSE06 single point with band energies (7 atoms, 75 k-points, bands at 2 k-points): 9 s on 16 vCPUs (Intel Xeon).", "r²SCAN single point with independent-particle optics (7 atoms, 147 k-points, 56 bands, k·p interpolation between the k-points): 24 s on 4 vCPUs (Intel Xeon).", "r²SCAN single point with independent-particle optics (7 atoms, 147 k-points, 1 k-point for the optics, 14 empty bands): 8 s on 4 vCPUs (Intel Xeon).", "Together these used 4.5 vCPU-minutes."]}}